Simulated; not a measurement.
{"formula": "Bi3GaO6", "space_group": "Cmc2_1", "property": "elastic stiffness", "method": {"name": "r²SCAN, from the stresses under small strains with the atoms relaxed, at 0 K", "program": "dft", "known_error": "In our tests of r²SCAN on semiconductors and insulators without moments, the bulk modulus was typically 6% from the measured one (167 crystals), and the shear modulus 4%, mostly too high (57)."}, "notes": ["The values leave out spin–orbit coupling.", "The remaining notes are on the crystal's structure and ground state.", "With spin–orbit coupling a gap in r²SCAN is usually too narrow, so it needn't be nearer the real one than the gap without."], "caution": "Some of these results are doubtful; see the notes after them.", "structure": {"cell": {"a": 9.516, "b": 11.87, "c": 5.447}, "sites": [["Bi", "4a", 0, 0.1005, 0], ["Bi", "8b", 0.1917, 0.3828, -0.0135], ["Ga", "4a", 0, 0.3047, 0.5409], ["O", "4a", 0, 0.276, 0.2131], ["O", "4a", 0, 0.4395, 0.7151], ["O", "8b", 0.1494, 0.0334, 0.2598], ["O", "8b", 0.1634, 0.2492, 0.6943]], "relaxed_in": "r²SCAN", "starting_structure": "a calculated one from the Alexandria database"}, "values": {"bulk_modulus_GPa": null, "shear_modulus_GPa": null, "young_modulus_GPa": null, "poisson_ratio": null, "elastically_stable": null, "elastic_constants_GPa": null, "density_g_per_cm3": 8.56}, "ground_state": {"method": "r²SCAN", "program": "dft", "energy_above_hull_meV_per_atom": 58, "magnetic_order": "none"}, "notes_on_the_results": {"notes": ["A strain of about 1% moves atoms by up to 0.67 Å, and that cell ends about 17 meV per atom below the relaxed crystal. So the crystal is unstable, or only a small barrier keeps it from a lower structure, and there are no reliable elastic constants. Atoms of the site O2, counting that element's sites in the structure's order, move furthest, one of them roughly along [101], under the strain ε₂ = +1%, ε₅ = −1.5% (x along a and y in the plane of a and b).", "A linear fit to the stresses all the same gives, in GPa, C₁₁ = 121, C₁₂ = 25.9, C₁₃ = 50.8, C₂₂ = 111, C₂₃ = 65.3, C₃₃ = 120, C₄₄ = 29.9, C₅₅ = −68.1, C₆₆ = −8.3 (atoms relaxed under strains of about 1%, x along a and y in the plane of a and b). By those the crystal would be mechanically unstable. These numbers may be far off, and don't count as results.", "That fit includes the lower structure's stress, so its numbers aren't this crystal's.", "The remaining notes are on the crystal's structure and ground state.", "Without spin–orbit coupling, a wide gap in r²SCAN of an oxide of Bi is typically within about 10% of the measured edge of absorption."]}, "run_times": {"this_property": ["r²SCAN relaxation in a fixed cell for the elastic constants, 6 runs (20 atoms, 54 k-points): from 27 s (7 steps) to 49 s (9 steps) on 16 vCPUs (AMD EPYC), summing to 3.5 min."]}}